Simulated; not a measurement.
{"formula": "MnPd3Zn2", "space_group": "P4/mmm", "property": "orbital make-up of the electronic states", "method": {"name": "r²SCAN, with Löwdin's projections of the states", "program": "our DFT code", "known_error": "In our tests on 61 crystals, our DFT code and VASP agreed within 0.05 eV on a centre and 1 point on a share nine times in ten, but another choice of orbitals often changes a share by 10 to 60% of itself, and typically moves a centre by 0.1 eV, or by 0.3 for an early metal's d and 0.7 for a metal's p."}, "notes": ["Our DFT code projects the states on free atoms' orbitals, made orthogonal by Löwdin's method, and our own script averages over energy, so counts and shares are approximate.", "A shell's centre is the mean energy of the middle 80% of its filled states, over all its element's atoms, and its marks are the means around their 10% and 90% points. Its count includes its share of the bonds, so a formally empty shell has one too.", "In our tests against measurement (in arXiv:1505.05245 and arXiv:2007.11150), r²SCAN put the d states of Zn and Cd 1.6 to 3.2 eV too high.", "Energies are from the Fermi level, and states are counted down to −12 eV, or −17 for Zn 3d. A shell may have gaps between its marks, so its centre is a mean and needn't be a level. Weight in a distant band can pull a mark far out, and the centre too.", "Densities of states are of both spins, and are converged to about 5%, except beside narrow peaks and in dips. Those at the Fermi level are averaged over about 0.1 eV, so beside a steep edge they take in its tail.", "The remaining notes are on the crystal's structure and ground state.", "r²SCAN can give a metal moments that are too large, or that the real one lacks, and can choose the wrong order."], "caution": "Some of these results are doubtful; see the notes after them.", "values": {"filled_shells": {"Mn 3d": {"electrons_per_atom": 5.4, "centre_eV": -3.67, "lower_mark_eV": -5.1, "upper_mark_eV": -1.9}, "Pd 4d": {"electrons_per_atom": 9.5, "centre_eV": -3.53, "lower_mark_eV": -5.5, "upper_mark_eV": -2.1}, "Zn 3d": {"electrons_per_atom": 10.0, "centre_eV": -7.64, "lower_mark_eV": -8.0, "upper_mark_eV": -6.8}}, "states_at_the_fermi_level_per_eV_per_atom": 0.21, "mean_states_per_eV_per_atom_in_ranges_from_the_fermi_level": {"−1.5 to 0 eV": 0.26, "−0.3 to 0 eV": 0.15, "0 to 0.3 eV": 0.32, "0 to 1.5 eV": 0.48}, "shares_at_the_fermi_level_percent": {"Pd 4d": 20, "Mn 3d": 12, "Zn 3d": 1, "the rest": 67}, "states_at_the_fermi_level_per_eV_per_atom_of_its_element": {"Mn 3d": 0.16, "Pd 4d": 0.086, "Zn 3d": 0.005}}, "structure": {"cell": {"a": 2.888, "c": 10.215}, "sites": [["Mn", "1a", 0, 0, 0], ["Pd", "1d", 0.5, 0.5, 0.5], ["Pd", "2h", 0.5, 0.5, 0.1751], ["Zn", "2g", 0, 0, 0.337]], "relaxed_in": "r²SCAN", "starting_structure": "a calculated one from the Alexandria database"}, "ground_state": {"method": "r²SCAN", "program": "our DFT code", "energy_above_hull_meV_per_atom": 2, "magnetic_order": "antiferromagnetic"}, "notes_on_the_results": {"notes": ["Within 1.5 eV of the Fermi level the density of states, per eV and atom and averaged over about 0.1 eV, is highest (0.67) at +1.30 eV. Within 1.5 eV of the Fermi level it is lowest (0.13) at −0.35 eV.", "The rest of the states lies in shells that aren't named, such as most elements' outer s, or in no orbital, as between the atoms. At the Fermi level it is so large that the named shells are a poor description. Most metals' empty p shells aren't projected on, so their neighbours' counts and shares take in part of that weight."]}, "run_times": {"this_property": ["Our DFT code, r²SCAN single point with density of states (12 atoms, 324 k-points, 1,792-point k-mesh for the density of states, spin-polarised): 32 s on 16 vCPUs (AMD EPYC)."]}}